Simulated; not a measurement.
{"formula": "CaV2O6", "space_group": "C2/m", "property": "the electronic and static permittivities, Born charges and optical vibrations at Γ", "method": {"name": "the dielectric response, starting from the crystal as relaxed in revPBE", "program": "our DFT code", "run_in": "revPBE", "as_run": ["Our DFT code calculated the response to a field and the vibrations at Γ by perturbation theory in revPBE, for the relaxed crystal."], "by_quantity": ["birefringence: revPBE, of the electrons alone, at long wavelengths; in size", "refractive index: revPBE, of the electrons alone, at long wavelengths"], "in_general": "Perturbation theory gives the electronic permittivity and, except in most magnets, the Born charges. Where it can't take the ground state's functional, another stands in. Harmonic vibrations give the ions' part. Against measurements, r²SCAN's electronic permittivity was typically 5% off (HSE06's 2%), at worst 31% high or 66% low, and the top frequency 3%. Across 120 crystals, r²SCAN's static permittivity was typically 4% off below 20, and 21% above. Our DFT code gives the electrons' response and force constants. A repeat uses VASP. Our own scripts take slopes where runs give only forces or Berry phases, impose symmetry and sum rules, find the modes, and apply Gonze and Lee's formulas."}, "notes": ["Our DFT code calculated the response to a field and the vibrations at Γ by perturbation theory in revPBE, for the relaxed crystal."], "values": {"electronic_permittivity": 3.67, "static_permittivity": 12.7, "refractive_index": 1.916, "birefringence": 0.324, "lowest_optical_vibration_at_Γ_in_cm⁻¹": 72, "highest_vibration_at_Γ_without_the_longitudinal_shift_in_cm⁻¹": 966, "highest_vibration_at_Γ_with_the_longitudinal_shift_in_cm⁻¹": 1011}, "structure": {"cell": {"a": 11.018, "b": 3.678, "c": 7.29, "beta": 99.98}, "sites": [["Ca", "2a", 0, 0, 0], ["V", "4i", 0.2573, 0, 0.6778], ["O", "4i", 0.1354, 0, 0.7783], ["O", "4i", 0.2352, 0, 0.3975], ["O", "4i", 0.3859, 0, 0.8439]], "relaxed_in": "revPBE", "starting_structure": "a calculated one from the Materials Project"}, "notes_on_the_results": {"notes": ["Electronic permittivity ε∞, with the ions held: 4.36 along b, and from 3.11 to 3.54 in the plane of a and c, with a mean of 3.67. Well below the gap and above the vibrations, the mean gives a refractive index of 1.916, and the birefringence is 0.324.", "Born charges in e, as means over directions: Ca +3.09 (principal values +2.47, +3.30 and +3.49), V +4.11 (principal values +2.89, +3.53 and +5.92), O1 −1.43 (principal values −3.00, −0.79 and −0.51), O2 −2.31 (principal values −4.84, −1.77 and −0.31), O3 −1.92 (principal values −3.55, −1.52 and −0.67).", "Static permittivity, with the ions free and the cell held: 20.7 along b, and from 7.32 to 10.1 in the plane of a and c, with a mean of 12.7. Of the 9.04 that the ions add to the mean, 2.29 comes from the vibration at 288 cm⁻¹ (kinetic energy 79% O and 15% Ca), 1.76 from that at 183 cm⁻¹ (81% Ca and 15% O) and 1.73 from that at 242 cm⁻¹ (75% O and 24% V). The polar vibrations' mean frequency, weighted by what each adds and taken over inverse squares, is 247 cm⁻¹.", "Optical vibrations at Γ, without the longitudinal shift, run from 72 to 966 cm⁻¹, and number 24. The lowest one's kinetic energy is 80% O and 20% V, and the highest one's 80% O and 20% V. With the field that a long polar wave brings, the highest frequency in any direction is 1011 cm⁻¹, and that vibration's kinetic energy is 73% O and 26% V."]}, "run_times": {"this_calculation": ["Our DFT code, revPBE DFPT Γ-point phonons, permittivity and Born charges with their ground state (9 atoms, 108 k-points, 108-point k-mesh for the density and further k-points of its own for the field's response): 18 s on 16 vCPUs (Intel Xeon)."]}}